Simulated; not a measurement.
{"formula": "SrMnOS", "space_group": "Cmc2_1", "property": "refractive index and optical absorption", "method": {"name": "r²SCAN by independent particles, moved to HSE06's gap, without excitons, local fields, phonons or spin–orbit coupling", "program": "dft", "known_error": "We have no test on magnets, and in our tests on 54 other crystals with direct gaps over 1.2 eV, it missed the refractive index measured below the gap by 3% on average."}, "notes": ["In a magnet one shift for all transitions is crude, and those within an ion's own shell, which colour many such crystals, are missing.", "The onsets share the error of HSE06's gap. In our tests on 44 magnetic insulators of 3d metals, HSE06 missed the measured gap, mostly an edge of absorption, by 0.7 eV on average, and was usually too wide.", "The remaining notes are on the crystal's structure and ground state.", "r²SCAN can choose the wrong magnetic order, or give one to a crystal that really has none."], "caution": "Some of these results are doubtful; see the notes after them.", "values": {"refractive_index_at_long_wavelengths": 2.07, "electronic_permittivity": 4.28, "refractive_index_at_589_nm": 2.15, "refractive_index_at_589_nm_by_polarisation": {"along a": 2.24, "along b": 2.1, "along c": 2.1}, "birefringence_at_long_wavelengths": 0.109, "birefringence_at_589_nm": 0.137, "abbe_number": 18, "onset_of_direct_absorption_at_1_per_μm_eV": 3.87, "onset_above_band_gap_eV": 0.22, "onset_of_direct_absorption_at_10_per_μm_eV": 4.12, "direct_absorption_at_589_nm_per_μm": 0, "efficiency_of_an_ideal_solar_cell_0.5_μm_thick_by_direct_absorption_percent": 0.2}, "structure": {"cell": {"a": 3.963, "b": 13.534, "c": 6.007}, "sites": [["Sr", "4a", 0, 0.1576, 0], ["Mn", "4a", 0, 0.4367, 0.0796], ["O", "4a", 0, 0.4396, 0.4113], ["S", "4a", 0, 0.1657, 0.4968]], "relaxed_in": "r²SCAN", "starting_structure": "a calculated one from the Open Quantum Materials Database"}, "ground_state": {"method": "r²SCAN", "program": "dft", "energy_above_hull_meV_per_atom": 4, "magnetic_order": "antiferromagnetic"}, "notes_on_the_results": {"notes": ["Every transition is moved up by 1.05 eV, which makes the least direct gap 3.74 eV, as in HSE06. The band gap in HSE06 is 3.65 eV, and without phonons nothing is absorbed between the two.", "The transition across r²SCAN's least direct gap is forbidden or nearly so: its Kane energy 2|p|²/m is under 0.01 eV. The first transition at that point whose mean Kane energy is 1 eV or more lies 0.27 eV higher.", "Some polarisation reaches 1 per μm at 3.84 eV, and at 3.97 eV all of them do, a spread of 0.13 eV. By axis, it is first reached at 3.86 eV along a, 3.84 eV along b and 3.97 eV along c.", "Up to 11 eV, the mean ε₂, smoothed by 0.1 eV, has peaks of 4.2 at 5.1 eV and 5.2 at 7.0 eV.", "The order of its spins splits polarisations that the given structure makes alike, so the spread of the onsets is unsure, and the birefringence may owe something to that order.", "The remaining notes are on the crystal's structure and ground state.", "Without a U, the gap in r²SCAN of a compound with moments on an open d shell can be several times too narrow."]}, "run_times": {"this_property": ["HSE06 single point with band energies (16 atoms, 24 k-points, bands at 5 k-points, spin-polarised): 41 s on 16 vCPUs (AMD EPYC).", "r²SCAN single point with independent-particle optics (16 atoms, 120 k-points, 60-point k-mesh for the optics, 176 bands, k·p interpolation between the k-points, spin-polarised): 87 s on 16 vCPUs (AMD EPYC).", "r²SCAN single point with independent-particle optics (16 atoms, 120 k-points, 1 k-point for the optics, 70 empty bands, spin-polarised): 43 s on 16 vCPUs (AMD EPYC).", "Together these used 46 vCPU-minutes."]}}